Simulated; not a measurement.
{"formula": "MnNbVO6", "space_group": "P2_1/m", "property": "band gap", "method": {"name": "HSE06, without phonons or spin–orbit coupling", "program": "dft", "known_error": "In our tests on 44 magnetic insulators of 3d metals, HSE06 missed the measured gap, mostly an edge of absorption, by 0.7 eV on average, and was usually too wide."}, "notes": ["Whether the gap is direct is judged in the zone of the magnetic cell, which is twice as large as the crystal's primitive cell and folds its bands.", "The remaining notes are on the crystal's structure and ground state.", "r²SCAN+U can choose the wrong magnetic order, or give one to a crystal that really has none."], "structure": {"cell": {"a": 6.78, "b": 3.644, "c": 9.213, "beta": 108.17}, "sites": [["Mn", "2e", 0.2303, 0.25, 0.2445], ["Nb", "2e", 0.777, 0.25, 0.4264], ["V", "2e", 0.696, 0.25, 0.0574], ["O", "2e", 0.1216, 0.25, 0.5606], ["O", "2e", 0.3828, 0.25, 0.9485], ["O", "2e", 0.5396, 0.25, 0.267], ["O", "2e", 0.7114, 0.25, 0.6043], ["O", "2e", 0.7986, 0.25, 0.9161], ["O", "2e", 0.9084, 0.25, 0.2186]], "relaxed_in": "r²SCAN+U (U = 1.7 eV on Mn and 1 eV on V)", "starting_structure": "a calculated one from the Open Quantum Materials Database"}, "values": {"band_gap_eV": 2.45, "gap_type": "indirect, but nearly direct", "least_direct_gap_eV": 2.46, "sizes_of_the_largest_moments_within_atomic_spheres_μB": {"Mn": 4.12, "V": 0.1}}, "ground_state": {"method": "r²SCAN+U", "program": "dft", "energy_above_hull_meV_per_atom": 38, "band_gap_eV": 1.5, "magnetic_order": "antiferromagnetic"}, "run_times": {"this_property": ["HSE06 single point with band energies (36 atoms, 18 k-points, bands at 11 k-points, spin-polarised): 57 s on 16 vCPUs (AMD EPYC)."]}}